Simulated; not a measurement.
{"formula": "Ni11As8", "space_group": "P4_12_12", "property": "relaxed structure and formation energy", "method": {"name": "r²SCAN", "program": "dft", "known_error": "On compounds other than oxides and halides in our tests, it missed measured formation enthalpies by 0.06 eV per atom and volumes by 1.6% on average. Its competing phases and elements may have used any of our builds. Put on one zero, their energies agreed within 0.13 meV per atom in nine of ten, but about one magnetic run in fifty ended in another state."}, "notes": ["A learned potential took the relaxation's first steps, and DFT finished it. No distortion of lower symmetry was looked for, except any that an order of spins or orbitals brings, so the crystal may be unstable against one.", "The hull is built from a list of measured and predicted phases of these elements, in the same method. Most of those were relaxed by a learned potential and then loosely by DFT, which in a few left the potential's cell as it was.", "In our tests the cohesive energies of 22 transition metals missed by 0.4 eV per atom on average, and a compound carries its elements' errors in proportion.", "The states at the Fermi level are averaged over about 0.1 eV.", "A label such as Ni1 counts that element's sites, in the structure's order.", "The formation energy is relative to ferromagnetic fcc Ni and black As (not its usual form).", "Our list of phases has no other structure of this formula, so none was compared."], "values": {"formation_energy_eV_per_atom": -0.31, "energy_above_hull_meV_per_atom": 0, "cohesive_energy_eV_per_atom": 4.21, "band_gap_eV": 0.0, "states_at_fermi_level_per_eV_per_atom": 0.48, "unenhanced_sommerfeld_coefficient_mJ_per_K2_per_mol_of_atoms": 1.12, "density_g_per_cm3": 8.16, "volume_Å3_per_atom": 13.34, "magnetic_order": "none", "dimensions_of_bonding": 3, "is_polar": false, "nearest_neighbours_Å": {"Ni–As": 2.29}, "neighbours": {"Ni1": "6 As at 2.44 to 2.65 Å and 4 Ni at 2.69 Å [NiAs₆ octahedron]", "Ni2 and Ni6": "5 As at 2.37 to 2.43 Å and 4 Ni at 2.50 to 2.82 Å", "Ni3 and Ni5": "5 As at 2.29 to 2.47 Å and 5 Ni at 2.48 to 2.79 Å", "Ni4": "5 As at 2.33 to 2.46 Å and 4 Ni (1 at 2.48, 1 at 2.49 and 2 at 2.50 Å)", "As1, As2 and As5": "7 Ni at 2.41 to 2.47 Å", "As3": "7 Ni (1 at 2.33, 4 at 2.37 and 2 at 2.40 Å)", "As4": "7 Ni at 2.29 to 2.65 Å"}, "lowest_mixture_of_other_formulas": [{"formula": "Ni3As2", "space_group": "Ibam", "share_of_atoms": 0.789, "formation_energy_eV_per_atom": -0.265, "structure_is_from": "Alexandria"}, {"formula": "NiAs", "space_group": "P6_3/mmc", "share_of_atoms": 0.21, "formation_energy_eV_per_atom": -0.292, "structure_is_from": "the Materials Project"}], "energy_above_that_mixture_meV_per_atom": -39}, "measured": ["Measured at an unlisted temperature: a = 6.872 Å and c = 21.821 Å (Fleet, American Mineralogist 58, 203, 1973; COD 9000297). The relaxed volume is 1.6% smaller. In the measured cell, the relaxed fractional coordinates put every atom within 0.11 Å of its measured place.", "Measured: density 8.0343 g/cm³ (maucherite, X-ray density).", "Measured: density 7.95 g/cm³ (maucherite).", "Measured: density 8.02 g/cm³ (maucherite, calculated from X-ray cell).", "Measured: volume 13.56 Å³/atom (diffraction)."], "structure": {"cell": {"a": 6.822, "c": 21.788}, "sites": [["Ni", "4a", 0.1231, 0.1231, 0], ["Ni", "8b", 0.0631, 0.123, 0.3278], ["Ni", "8b", 0.0704, 0.6269, 0.3279], ["Ni", "8b", 0.1238, 0.6267, 0.9818], ["Ni", "8b", 0.1269, 0.8191, 0.0784], ["Ni", "8b", 0.1232, 0.6893, 0.672], ["As", "4a", 0.3784, 0.3784, 0], ["As", "4a", 0.8705, 0.8705, 0], ["As", "8b", 0.1237, 0.6258, 0.8749], ["As", "8b", 0.1241, 0.1243, 0.1218], ["As", "8b", 0.1217, 0.3706, 0.2501]], "relaxed_in": "r²SCAN", "before_relaxation": {"source": "a measured one from the Crystallography Open Database", "space_group": "P4_12_12", "cell": {"a": 6.872, "c": 21.821}, "sites": [["Ni", "4a", 0.125, 0.125, 0], ["Ni", "8b", 0.062, 0.108, 0.329], ["Ni", "8b", 0.069, 0.62, 0.3266], ["Ni", "8b", 0.125, 0.627, 0.9814], ["Ni", "8b", 0.128, 0.817, 0.0805], ["Ni", "8b", 0.129, 0.69, 0.673], ["As", "4a", 0.38, 0.38, 0], ["As", "4a", 0.865, 0.865, 0], ["As", "8b", 0.118, 0.623, 0.875], ["As", "8b", 0.121, 0.131, 0.1211], ["As", "8b", 0.129, 0.365, 0.2504]]}}, "notes_on_the_results": {"notes": ["Through its 5 to 6 As, each Ni shares faces with 1 to 4 Ni, edges with 4 to 6 Ni, and corners with 15 to 17 Ni (Ni–As–Ni 105 to 179°).", "The relaxed crystal is itself among the listed phases, one from the Materials Project, and the Materials Project or the COD lists a sample in its space group.", "No lower state came from starting with parallel or opposed spins."]}, "run_times": {"relaxation_and_ground_state": ["The learned potential PET-OMat, first guess at the structure, which DFT may not use (76 atoms): 9 s on 4 vCPUs (Intel Xeon).", "r²SCAN single point, 15 runs: from 62 s (76 atoms, 32 k-points, spin-polarised, light settings) to 35 min (152 atoms, 25 k-points, spin-polarised, light settings) on 16 vCPUs, summing to 71 min.", "r²SCAN relaxation (76 atoms, 36 k-points, 4 steps): 3.6 min on 16 vCPUs (Intel Xeon).", "r²SCAN single point with band energies (76 atoms, 50 k-points, bands at 42 k-points): 3.2 min on 16 vCPUs (AMD EPYC).", "Together these used 21 vCPU-hours."]}}